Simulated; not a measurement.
{"material": "amorphous Ge₀.₇Si₀.₃O₂ on GaN", "family": "amorphous insulators on GaN and silicon carbide", "design": {"channel": "GaN", "host": "Ge", "guest": "Si", "share": 0.3, "nitrogen": 0}, "what": "one periodic stack of amorphous Ge₀.₇Si₀.₃O₂ and GaN(0001), with two interfaces", "formula": "Ga120Ge28H18N120O89Si12", "method": "Quenched from the melt with the learned potential PET-MAD, and partly relaxed in r²SCAN with the channel's inner planes held. The barriers use this stack's line-up, HSE06 edges for the channel, and dielectric-dependent PBE0 edges for the vibrating glass. The channel is two mirrored halves, whose backs are capped with hydrogen and face each other across a gap.", "check_against_measurements": {"summary": "Barriers for holes were compared with 18 photoemission values from three groups, mostly of simple oxides on GaN. A change of insulator within one group's values was 0.63 eV off, against 1.03 eV for predicting no change, but among the metal oxides alone it was hardly better than predicting no change. Barriers for electrons failed the same check (1.6 eV off, no better than no change), and oxynitrides, the interface's own dipole and the other properties are unchecked.", "properties": {"barrier for holes": {"bar": "missed, with an error in a change of 0.63 eV, where 0.5 was allowed and predicting no change gives 1.03", "least_change_taken_as_resolved": "0.65 eV"}}, "failed": {"barrier for electrons": "an error in a change of 1.63 eV, against a bar of 0.50 and 1.60 for predicting no change"}}, "caveats": ["The hybrid's gaps of these glasses can miss those of real films by about 2 eV either way. Silica's is 9.9 eV against a measured 8.9 (Afanas'ev and Stesmans, 2000), and MgO's barriers on GaN are 2.3 eV for holes and 0.1 for electrons, against a measured 1.2 and 2.8 (Supardan and colleagues, 2019)."], "caution": "Some of these results are doubtful; see the notes after them.", "quench_ps": 13.8, "barriers_ev": {"electrons": 1.62, "holes": 2.671}, "r2scan_gap_at_one_k_point_ev": 2.071, "largest_force_left_ev_angstrom": 0.125, "structure_from_learned_potential": {"lattice_angstrom": [[9.567, 5.524, 0.0], [-9.567, 5.524, 0.0], [0.0, 0.0, 49.304]], "sites_fractional": [["Ga", 0.0044, 0.5065, 0.5696], ["Ga", 0.1728, 0.8427, 0.5702], ["Ga", 0.0001, 0.0017, 0.5688], ["Ga", 0.1651, 0.3412, 0.5721], ["Ga", 0.3375, 0.6704, 0.5695], ["Ga", 0.3462, 0.1756, 0.5696], ["Ga", 0.5041, 0.5024, 0.5681], ["Ga", 0.6682, 0.8409, 0.568], ["Ga", 0.5014, 0.0024, 0.5687], ["Ga", 0.6666, 0.3293, 0.5727], ["Ga", 0.8318, 0.6665, 0.5623], ["Ga", 0.8336, 0.1698, 0.5674], ["N", 0.1733, 0.6767, 0.5565], ["N", 0.3358, 0.0056, 0.5556], ["N", 0.1702, 0.1712, 0.5595], ["N", 0.3349, 0.5003, 0.5566], ["N", 0.5029, 0.8363, 0.5553], ["N", 0.5104, 0.3412, 0.555], ["N", 0.669, 0.6744, 0.555], ["N", 0.8375, 0.0021, 0.5555], ["N", 0.6655, 0.1676, 0.5554], ["N", 0.834, 0.5009, 0.5568], ["N", 0.0011, 0.8354, 0.5563], ["N", 0.0011, 0.3382, 0.5558], ["Ga", 0.168, 0.6684, 0.517], ["Ga", 0.3341, 0.0009, 0.5166], ["Ga", 0.1683, 0.1687, 0.5177], ["Ga", 0.3329, 0.4996, 0.517], ["Ga", 0.4999, 0.8338, 0.5163], ["Ga", 0.5023, 0.3341, 0.5164], ["Ga", 0.6652, 0.6674, 0.5154], ["Ga", 0.8337, 0.0002, 0.5161], ["Ga", 0.6658, 0.1669, 0.5165], ["Ga", 0.8327, 0.4971, 0.5165], ["Ga", 0.0021, 0.835, 0.5159], ["Ga", 0.0007, 0.3341, 0.5167], ["N", 0.0, 0.5, 0.5034], ["N", 0.1667, 0.8333, 0.5034], ["N", 0.0, 0.0, 0.5034], ["N", 0.1667, 0.3333, 0.5034], ["N", 0.3333, 0.6667, 0.5034], ["N", 0.3333, 0.1667, 0.5034], ["N", 0.5, 0.5, 0.5034], ["N", 0.6667, 0.8333, 0.5034], ["N", 0.5, 0.0, 0.5034], ["N", 0.6667, 0.3333, 0.5034], ["N", 0.8333, 0.6667, 0.5034], ["N", 0.8333, 0.1667, 0.5034], ["Ga", 0.0, 0.5, 0.4637], ["Ga", 0.1667, 0.8333, 0.4637], ["Ga", 0.0, 0.0, 0.4637], ["Ga", 0.1667, 0.3333, 0.4637], ["Ga", 0.3333, 0.6667, 0.4637], ["Ga", 0.3333, 0.1667, 0.4637], ["Ga", 0.5, 0.5, 0.4637], ["Ga", 0.6667, 0.8333, 0.4637], ["Ga", 0.5, 0.0, 0.4637], ["Ga", 0.6667, 0.3333, 0.4637], ["Ga", 0.8333, 0.6667, 0.4637], ["Ga", 0.8333, 0.1667, 0.4637], ["N", 0.1667, 0.6667, 0.4507], ["N", 0.3333, 1.0, 0.4507], ["N", 0.1667, 0.1667, 0.4507], ["N", 0.3333, 0.5, 0.4507], ["N", 0.5, 0.8333, 0.4507], ["N", 0.5, 0.3333, 0.4507], ["N", 0.6667, 0.6667, 0.4507], ["N", 0.8333, 1.0, 0.4507], ["N", 0.6667, 0.1667, 0.4507], ["N", 0.8333, 0.5, 0.4507], ["N", 0.0, 0.8333, 0.4507], ["N", 1.0, 0.3333, 0.4507], ["Ga", 0.1667, 0.6667, 0.411], ["Ga", 0.3333, 1.0, 0.411], ["Ga", 0.1667, 0.1667, 0.411], ["Ga", 0.3333, 0.5, 0.411], ["Ga", 0.5, 0.8333, 0.411], ["Ga", 0.5, 0.3333, 0.411], ["Ga", 0.6667, 0.6667, 0.411], ["Ga", 0.8333, 1.0, 0.411], ["Ga", 0.6667, 0.1667, 0.411], ["Ga", 0.8333, 0.5, 0.411], ["Ga", 0.0, 0.8333, 0.411], ["Ga", 1.0, 0.3333, 0.411], ["N", 0.0, 0.5, 0.3981], ["N", 0.1667, 0.8333, 0.3981], ["N", 0.0, 0.0, 0.3981], ["N", 0.1667, 0.3333, 0.3981], ["N", 0.3333, 0.6667, 0.3981], ["N", 0.3333, 0.1667, 0.3981], ["N", 0.5, 0.5, 0.3981], ["N", 0.6667, 0.8333, 0.3981], ["N", 0.5, 0.0, 0.3981], ["N", 0.6667, 0.3333, 0.3981], ["N", 0.8333, 0.6667, 0.3981], ["N", 0.8333, 0.1667, 0.3981], ["Ga", 0.0, 0.5, 0.3584], ["Ga", 0.1667, 0.8333, 0.3584], ["Ga", 0.0, 0.0, 0.3584], ["Ga", 0.1667, 0.3333, 0.3584], ["Ga", 0.3333, 0.6667, 0.3584], ["Ga", 0.3333, 0.1667, 0.3584], ["Ga", 0.5, 0.5, 0.3584], ["Ga", 0.6667, 0.8333, 0.3584], ["Ga", 0.5, 0.0, 0.3584], ["Ga", 0.6667, 0.3333, 0.3584], ["Ga", 0.8333, 0.6667, 0.3584], ["Ga", 0.8333, 0.1667, 0.3584], ["N", 0.1667, 0.6667, 0.3454], ["N", 0.3333, 1.0, 0.3454], ["N", 0.1667, 0.1667, 0.3454], ["N", 0.3333, 0.5, 0.3454], ["N", 0.5, 0.8333, 0.3454], ["N", 0.5, 0.3333, 0.3454], ["N", 0.6667, 0.6667, 0.3454], ["N", 0.8333, 1.0, 0.3454], ["N", 0.6667, 0.1667, 0.3454], ["N", 0.8333, 0.5, 0.3454], ["N", 0.0, 0.8333, 0.3454], ["N", 1.0, 0.3333, 0.3454], ["H", 0.3333, 1.0, 0.3247], ["H", 0.1667, 0.1667, 0.3247], ["H", 0.3333, 0.5, 0.3247], ["H", 0.5, 0.8333, 0.3247], ["H", 0.6667, 0.6667, 0.3247], ["H", 0.6667, 0.1667, 0.3247], ["H", 0.8333, 0.5, 0.3247], ["H", 0.0, 0.8333, 0.3247], ["H", 1.0, 0.3333, 0.3247], ["Ga", 0.0001, 0.4971, 0.0009], ["Ga", 0.1558, 0.823, 0.9966], ["Ga", 0.0025, 0.0039, 0.9999], ["Ga", 0.1683, 0.3354, 0.0025], ["Ga", 0.3333, 0.6689, 0.0021], ["Ga", 0.347, 0.1609, 0.9972], ["Ga", 0.4988, 0.5025, 0.9981], ["Ga", 0.6715, 0.8332, 0.9997], ["Ga", 0.5015, 0.9931, 0.0028], ["Ga", 0.6707, 0.3323, 0.9997], ["Ga", 0.8276, 0.6613, 0.0006], ["Ga", 0.8342, 0.1661, 0.0003], ["N", 0.1633, 0.6658, 0.0132], ["N", 0.3269, 0.9884, 0.0123], ["N", 0.1765, 0.1669, 0.0105], ["N", 0.3337, 0.4998, 0.014], ["N", 0.5048, 0.8289, 0.0142], ["N", 0.5035, 0.3351, 0.0109], ["N", 0.6629, 0.6632, 0.0133], ["N", 0.837, 0.0023, 0.0131], ["N", 0.6689, 0.1674, 0.0142], ["N", 0.8328, 0.4963, 0.0139], ["N", 0.9961, 0.8343, 0.012], ["N", 0.0015, 0.3314, 0.0143], ["Ga", 0.1659, 0.6672, 0.0525], ["Ga", 0.3312, 0.9978, 0.0519], ["Ga", 0.1687, 0.1663, 0.0519], ["Ga", 0.3343, 0.5004, 0.053], ["Ga", 0.5012, 0.8326, 0.0532], ["Ga", 0.5007, 0.3341, 0.0515], ["Ga", 0.6657, 0.6659, 0.0523], ["Ga", 0.8336, 0.0003, 0.0526], ["Ga", 0.6677, 0.1677, 0.053], ["Ga", 0.8329, 0.499, 0.0528], ["Ga", 0.9999, 0.8333, 0.0519], ["Ga", 0.9998, 0.3333, 0.0532], ["N", 0.0, 0.5, 0.0657], ["N", 0.1667, 0.8333, 0.0657], ["N", 0.0, 0.0, 0.0657], ["N", 0.1667, 0.3333, 0.0657], ["N", 0.3333, 0.6667, 0.0657], ["N", 0.3333, 0.1667, 0.0657], ["N", 0.5, 0.5, 0.0657], ["N", 0.6667, 0.8333, 0.0657], ["N", 0.5, 0.0, 0.0657], ["N", 0.6667, 0.3333, 0.0657], ["N", 0.8333, 0.6667, 0.0657], ["N", 0.8333, 0.1667, 0.0657], ["Ga", 0.0, 0.5, 0.1054], ["Ga", 0.1667, 0.8333, 0.1054], ["Ga", 0.0, 0.0, 0.1054], ["Ga", 0.1667, 0.3333, 0.1054], ["Ga", 0.3333, 0.6667, 0.1054], ["Ga", 0.3333, 0.1667, 0.1054], ["Ga", 0.5, 0.5, 0.1054], ["Ga", 0.6667, 0.8333, 0.1054], ["Ga", 0.5, 0.0, 0.1054], ["Ga", 0.6667, 0.3333, 0.1054], ["Ga", 0.8333, 0.6667, 0.1054], ["Ga", 0.8333, 0.1667, 0.1054], ["N", 0.1667, 0.6667, 0.1183], ["N", 0.3333, 1.0, 0.1183], ["N", 0.1667, 0.1667, 0.1183], ["N", 0.3333, 0.5, 0.1183], ["N", 0.5, 0.8333, 0.1183], ["N", 0.5, 0.3333, 0.1183], ["N", 0.6667, 0.6667, 0.1183], ["N", 0.8333, 1.0, 0.1183], ["N", 0.6667, 0.1667, 0.1183], ["N", 0.8333, 0.5, 0.1183], ["N", 0.0, 0.8333, 0.1183], ["N", 1.0, 0.3333, 0.1183], ["Ga", 0.1667, 0.6667, 0.158], ["Ga", 0.3333, 1.0, 0.158], ["Ga", 0.1667, 0.1667, 0.158], ["Ga", 0.3333, 0.5, 0.158], ["Ga", 0.5, 0.8333, 0.158], ["Ga", 0.5, 0.3333, 0.158], ["Ga", 0.6667, 0.6667, 0.158], ["Ga", 0.8333, 1.0, 0.158], ["Ga", 0.6667, 0.1667, 0.158], ["Ga", 0.8333, 0.5, 0.158], ["Ga", 0.0, 0.8333, 0.158], ["Ga", 1.0, 0.3333, 0.158], ["N", 0.0, 0.5, 0.171], ["N", 0.1667, 0.8333, 0.171], ["N", 0.0, 0.0, 0.171], ["N", 0.1667, 0.3333, 0.171], ["N", 0.3333, 0.6667, 0.171], ["N", 0.3333, 0.1667, 0.171], ["N", 0.5, 0.5, 0.171], ["N", 0.6667, 0.8333, 0.171], ["N", 0.5, 0.0, 0.171], ["N", 0.6667, 0.3333, 0.171], ["N", 0.8333, 0.6667, 0.171], ["N", 0.8333, 0.1667, 0.171], ["Ga", 0.0, 0.5, 0.2107], ["Ga", 0.1667, 0.8333, 0.2107], ["Ga", 0.0, 0.0, 0.2107], ["Ga", 0.1667, 0.3333, 0.2107], ["Ga", 0.3333, 0.6667, 0.2107], ["Ga", 0.3333, 0.1667, 0.2107], ["Ga", 0.5, 0.5, 0.2107], ["Ga", 0.6667, 0.8333, 0.2107], ["Ga", 0.5, 0.0, 0.2107], ["Ga", 0.6667, 0.3333, 0.2107], ["Ga", 0.8333, 0.6667, 0.2107], ["Ga", 0.8333, 0.1667, 0.2107], ["N", 0.1667, 0.6667, 0.2237], ["N", 0.3333, 1.0, 0.2237], ["N", 0.1667, 0.1667, 0.2237], ["N", 0.3333, 0.5, 0.2237], ["N", 0.5, 0.8333, 0.2237], ["N", 0.5, 0.3333, 0.2237], ["N", 0.6667, 0.6667, 0.2237], ["N", 0.8333, 1.0, 0.2237], ["N", 0.6667, 0.1667, 0.2237], ["N", 0.8333, 0.5, 0.2237], ["N", 0.0, 0.8333, 0.2237], ["N", 1.0, 0.3333, 0.2237], ["H", 0.3333, 1.0, 0.2444], ["H", 0.1667, 0.1667, 0.2444], ["H", 0.3333, 0.5, 0.2444], ["H", 0.5, 0.8333, 0.2444], ["H", 0.6667, 0.6667, 0.2444], ["H", 0.6667, 0.1667, 0.2444], ["H", 0.8333, 0.5, 0.2444], ["H", 0.0, 0.8333, 0.2444], ["H", 1.0, 0.3333, 0.2444], ["Ge", 0.1476, 0.2635, 0.7516], ["O", 0.9791, 0.6806, 0.6939], ["O", 0.3582, 0.1262, 0.7514], ["Ge", 0.8447, 0.9128, 0.9403], ["O", 0.5243, 0.2456, 0.7042], ["O", 0.8251, 0.136, 0.6033], ["O", 0.7403, 0.4579, 0.6801], ["O", 0.7411, 0.3243, 0.6056], ["O", 0.2852, 0.7676, 0.8337], ["Si", 0.5737, 0.3845, 0.6853], ["O", 0.049, 0.2171, 0.9107], ["O", 0.2032, 0.676, 0.784], ["Si", 0.8716, 0.5187, 0.7013], ["Ge", 0.6312, 0.7408, 0.7679], ["Si", 0.1921, 0.3609, 0.8147], ["Ge", 0.5523, 0.9706, 0.7568], ["O", 0.8384, 0.2891, 0.8162], ["O", 0.0488, 0.5427, 0.6049], ["O", 0.5387, 0.0796, 0.9206], ["Ge", 0.4148, 0.8426, 0.8586], ["Ge", 0.8926, 0.0459, 0.6847], ["O", 0.8408, 0.287, 0.9139], ["Si", 0.8239, 0.8945, 0.6279], ["O", 0.3471, 0.7705, 0.8905], ["O", 0.8413, 0.4057, 0.8614], ["O", 0.5534, 0.5423, 0.8646], ["O", 0.0452, 0.2147, 0.688], ["O", 0.5838, 0.7383, 0.8013], ["O", 0.4429, 0.2287, 0.602], ["O", 0.8654, 0.6539, 0.8754], ["O", 0.8185, 0.4559, 0.7855], ["O", 0.4529, 0.9482, 0.7869], ["O", 0.3934, 0.6735, 0.6042], ["Ge", 0.8462, 0.4509, 0.8246], ["O", 0.5143, 0.2791, 0.8937], ["O", 0.9714, 0.9561, 0.6098], ["O", 0.1712, 0.4931, 0.818], ["O", 0.2821, 0.5259, 0.917], ["O", 0.839, 0.1325, 0.8677], ["Ge", 0.9518, 0.2764, 0.7085], ["O", 0.782, 0.019, 0.8163], ["O", 0.2835, 0.2477, 0.933], ["O", 0.4047, 0.0604, 0.6494], ["O", 0.5454, 0.0015, 0.9675], ["O", 0.1938, 0.5555, 0.6478], ["O", 0.4872, 0.3446, 0.6571], ["O", 0.8424, 0.0041, 0.6507], ["Ge", 0.6816, 0.8492, 0.8285], ["O", 0.6638, 0.1225, 0.6438], ["Si", 0.2546, 0.5993, 0.891], ["Ge", 0.8816, 0.1794, 0.8337], ["O", 0.8151, 0.5089, 0.7317], ["Ge", 0.4613, 0.0976, 0.8915], ["O", 0.1029, 0.7906, 0.9606], ["O", 0.4674, 0.5103, 0.9613], ["O", 0.0144, 0.6053, 0.8242], ["O", 0.7573, 0.6877, 0.7634], ["O", 0.0521, 0.8791, 0.654], ["Si", 0.5024, 0.0023, 0.6367], ["O", 0.6861, 0.8343, 0.6069], ["O", 0.7197, 0.8328, 0.9644], ["O", 0.7879, 0.9877, 0.916], ["Si", 0.5322, 0.1209, 0.9519], ["Si", 0.0814, 0.4465, 0.625], ["O", 0.773, 0.737, 0.6398], ["O", 0.3913, 0.8631, 0.7389], ["Ge", 0.0226, 0.8521, 0.6887], ["O", 0.1733, 0.8996, 0.6053], ["O", 0.6681, 0.9049, 0.7543], ["O", 0.5585, 0.8238, 0.8526], ["Ge", 0.7574, 0.5279, 0.7634], ["Si", 0.1682, 0.636, 0.8161], ["Ge", 0.943, 0.6946, 0.9433], ["Ge", 0.364, 0.6796, 0.6388], ["O", 0.3198, 0.6642, 0.9654], ["O", 0.2083, 0.3283, 0.7833], ["O", 0.9767, 0.4785, 0.9641], ["O", 0.0951, 0.556, 0.885], ["O", 0.0101, 0.0482, 0.9595], ["O", 0.8013, 0.6151, 0.9652], ["O", 0.5452, 0.4953, 0.7025], ["Ge", 0.2908, 0.8379, 0.7693], ["O", 0.6766, 0.2831, 0.9601], ["O", 0.7968, 0.1075, 0.7036], ["O", 0.9464, 0.4244, 0.6989], ["O", 0.1521, 0.8702, 0.7629], ["O", 0.4838, 0.611, 0.7503], ["O", 0.2943, 0.34, 0.7297], ["Ge", 0.3947, 0.2001, 0.6357], ["O", 0.9337, 0.3344, 0.6398], ["O", 0.5704, 0.5227, 0.6032], ["O", 0.9123, 0.5573, 0.9206], ["O", 0.4856, 0.9783, 0.6047], ["Ge", 0.3291, 0.5295, 0.9506], ["O", 0.0582, 0.2282, 0.8286], ["Ge", 0.1165, 0.2105, 0.9418], ["O", 0.8676, 0.1891, 0.9634], ["Ge", 0.186, 0.0091, 0.7414], ["O", 0.4432, 0.8502, 0.6515], ["O", 0.7841, 0.7846, 0.8411], ["O", 0.1721, 0.359, 0.9635], ["Ge", 0.6011, 0.6511, 0.6257], ["O", 0.7169, 0.5029, 0.8272], ["O", 0.151, 0.3693, 0.6081], ["Ge", 0.5253, 0.2207, 0.7389], ["Si", 0.7884, 0.2306, 0.6234], ["O", 0.2117, 0.1305, 0.6334], ["O", 0.2822, 0.0518, 0.895], ["O", 0.0819, 0.0827, 0.7487], ["Ge", 0.4666, 0.4657, 0.7341], ["O", 0.3417, 0.4009, 0.8283], ["O", 0.4077, 0.143, 0.963], ["O", 0.0225, 0.3063, 0.7414], ["O", 0.897, 0.8995, 0.6976], ["Ge", 0.8732, 0.1551, 0.9019], ["Ge", 0.7278, 0.6147, 0.8532], ["Ge", 0.9258, 0.5381, 0.8854], ["O", 0.9147, 0.8198, 0.9253], ["Ge", 0.3369, 0.2309, 0.9007], ["O", 0.6305, 0.1502, 0.7471], ["Ge", 0.8527, 0.3265, 0.9488], ["Si", 0.3873, 0.4586, 0.8592], ["O", 0.4824, 0.6262, 0.6508], ["Si", 0.1155, 0.9659, 0.6266], ["O", 0.5646, 0.3936, 0.7536], ["O", 0.1733, 0.9624, 0.7072], ["O", 0.4846, 0.0242, 0.8623], ["O", 0.2969, 0.321, 0.8776], ["O", 0.3186, 0.5552, 0.8656]]}, "structure_after_r2scan": {"lattice_angstrom": [[9.567, 5.524, 0.0], [-9.567, 5.524, 0.0], [0.0, 0.0, 49.304]], "sites_fractional": [["Ga", 0.0043, 0.505, 0.5695], ["Ga", 0.1724, 0.8421, 0.5698], ["Ga", 0.9994, 0.0002, 0.5685], ["Ga", 0.1641, 0.3392, 0.572], ["Ga", 0.3376, 0.6692, 0.5695], ["Ga", 0.3451, 0.1742, 0.5694], ["Ga", 0.5034, 0.5005, 0.5682], ["Ga", 0.6675, 0.8394, 0.5678], ["Ga", 0.5005, 0.0014, 0.5688], ["Ga", 0.6673, 0.3281, 0.5726], ["Ga", 0.8316, 0.6656, 0.5624], ["Ga", 0.8327, 0.1681, 0.5675], ["N", 0.1731, 0.6756, 0.5567], ["N", 0.3357, 0.0048, 0.5556], ["N", 0.1694, 0.1698, 0.5593], ["N", 0.3343, 0.4988, 0.5567], ["N", 0.5023, 0.8355, 0.5554], ["N", 0.5103, 0.3399, 0.5552], ["N", 0.6681, 0.6728, 0.5551], ["N", 0.8368, 0.0008, 0.5555], ["N", 0.665, 0.1661, 0.5554], ["N", 0.834, 0.4998, 0.5568], ["N", 0.0008, 0.8347, 0.5561], ["N", 0.0004, 0.3366, 0.5558], ["Ga", 0.1682, 0.6683, 0.517], ["Ga", 0.3343, 0.0009, 0.5165], ["Ga", 0.1682, 0.1686, 0.5176], ["Ga", 0.3328, 0.4994, 0.517], ["Ga", 0.4998, 0.8339, 0.5163], ["Ga", 0.5024, 0.3342, 0.5164], ["Ga", 0.6651, 0.6673, 0.5154], ["Ga", 0.8336, 0.0003, 0.516], ["Ga", 0.6657, 0.1667, 0.5165], ["Ga", 0.8328, 0.4969, 0.5164], ["Ga", 0.0019, 0.8348, 0.5158], ["Ga", 0.0005, 0.3338, 0.5166], ["N", 0.0, 0.5, 0.5034], ["N", 0.1667, 0.8333, 0.5034], ["N", 0.0, 0.0, 0.5034], ["N", 0.1667, 0.3333, 0.5034], ["N", 0.3333, 0.6667, 0.5034], ["N", 0.3333, 0.1667, 0.5034], ["N", 0.5, 0.5, 0.5034], ["N", 0.6667, 0.8333, 0.5034], ["N", 0.5, 0.0, 0.5034], ["N", 0.6667, 0.3333, 0.5034], ["N", 0.8333, 0.6667, 0.5034], ["N", 0.8333, 0.1667, 0.5034], ["Ga", 0.0, 0.5, 0.4637], ["Ga", 0.1667, 0.8333, 0.4637], ["Ga", 0.0, 0.0, 0.4637], ["Ga", 0.1667, 0.3333, 0.4637], ["Ga", 0.3333, 0.6667, 0.4637], ["Ga", 0.3333, 0.1667, 0.4637], ["Ga", 0.5, 0.5, 0.4637], ["Ga", 0.6667, 0.8333, 0.4637], ["Ga", 0.5, 0.0, 0.4637], ["Ga", 0.6667, 0.3333, 0.4637], ["Ga", 0.8333, 0.6667, 0.4637], ["Ga", 0.8333, 0.1667, 0.4637], ["N", 0.1667, 0.6667, 0.4507], ["N", 0.3333, 1.0, 0.4507], ["N", 0.1667, 0.1667, 0.4507], ["N", 0.3333, 0.5, 0.4507], ["N", 0.5, 0.8333, 0.4507], ["N", 0.5, 0.3333, 0.4507], ["N", 0.6667, 0.6667, 0.4507], ["N", 0.8333, 1.0, 0.4507], ["N", 0.6667, 0.1667, 0.4507], ["N", 0.8333, 0.5, 0.4507], ["N", 0.0, 0.8333, 0.4507], ["N", 1.0, 0.3333, 0.4507], ["Ga", 0.1667, 0.6667, 0.411], ["Ga", 0.3333, 1.0, 0.411], ["Ga", 0.1667, 0.1667, 0.411], ["Ga", 0.3333, 0.5, 0.411], ["Ga", 0.5, 0.8333, 0.411], ["Ga", 0.5, 0.3333, 0.411], ["Ga", 0.6667, 0.6667, 0.411], ["Ga", 0.8333, 1.0, 0.411], ["Ga", 0.6667, 0.1667, 0.411], ["Ga", 0.8333, 0.5, 0.411], ["Ga", 0.0, 0.8333, 0.411], ["Ga", 1.0, 0.3333, 0.411], ["N", 0.0, 0.5, 0.3981], ["N", 0.1667, 0.8333, 0.3981], ["N", 0.0, 0.0, 0.3981], ["N", 0.1667, 0.3333, 0.3981], ["N", 0.3333, 0.6667, 0.3981], ["N", 0.3333, 0.1667, 0.3981], ["N", 0.5, 0.5, 0.3981], ["N", 0.6667, 0.8333, 0.3981], ["N", 0.5, 0.0, 0.3981], ["N", 0.6667, 0.3333, 0.3981], ["N", 0.8333, 0.6667, 0.3981], ["N", 0.8333, 0.1667, 0.3981], ["Ga", 0.0, 0.5, 0.3584], ["Ga", 0.1667, 0.8333, 0.3584], ["Ga", 0.0, 0.0, 0.3584], ["Ga", 0.1667, 0.3333, 0.3584], ["Ga", 0.3333, 0.6667, 0.3584], ["Ga", 0.3333, 0.1667, 0.3584], ["Ga", 0.5, 0.5, 0.3584], ["Ga", 0.6667, 0.8333, 0.3584], ["Ga", 0.5, 0.0, 0.3584], ["Ga", 0.6667, 0.3333, 0.3584], ["Ga", 0.8333, 0.6667, 0.3584], ["Ga", 0.8333, 0.1667, 0.3584], ["N", 0.1667, 0.6667, 0.3454], ["N", 0.3333, 1.0, 0.3454], ["N", 0.1667, 0.1667, 0.3454], ["N", 0.3333, 0.5, 0.3454], ["N", 0.5, 0.8333, 0.3454], ["N", 0.5, 0.3333, 0.3454], ["N", 0.6667, 0.6667, 0.3454], ["N", 0.8333, 1.0, 0.3454], ["N", 0.6667, 0.1667, 0.3454], ["N", 0.8333, 0.5, 0.3454], ["N", 0.0, 0.8333, 0.3454], ["N", 1.0, 0.3333, 0.3454], ["H", 0.3333, 1.0, 0.3247], ["H", 0.1667, 0.1667, 0.3247], ["H", 0.3333, 0.5, 0.3247], ["H", 0.5, 0.8333, 0.3247], ["H", 0.6667, 0.6667, 0.3247], ["H", 0.6667, 0.1667, 0.3247], ["H", 0.8333, 0.5, 0.3247], ["H", 0.0, 0.8333, 0.3247], ["H", 1.0, 0.3333, 0.3247], ["Ga", 0.9971, 0.4955, 0.0004], ["Ga", 0.154, 0.8227, 0.9967], ["Ga", 0.0006, 0.0034, 1.0], ["Ga", 0.1665, 0.3351, 0.0023], ["Ga", 0.3309, 0.6681, 0.0022], ["Ga", 0.3426, 0.1607, 0.9979], ["Ga", 0.4968, 0.5016, 0.9982], ["Ga", 0.6698, 0.8324, 0.9998], ["Ga", 0.499, 0.9929, 0.0026], ["Ga", 0.6676, 0.3314, 0.9999], ["Ga", 0.8261, 0.6604, 0.0009], ["Ga", 0.8321, 0.1648, 0.0006], ["N", 0.1606, 0.6645, 0.0131], ["N", 0.325, 0.9881, 0.0124], ["N", 0.1738, 0.1669, 0.0107], ["N", 0.332, 0.4993, 0.014], ["N", 0.5031, 0.8291, 0.0139], ["N", 0.5013, 0.3347, 0.0113], ["N", 0.6614, 0.6628, 0.0133], ["N", 0.8356, 0.0013, 0.0132], ["N", 0.6668, 0.1665, 0.0141], ["N", 0.8309, 0.4952, 0.0138], ["N", 0.9947, 0.834, 0.012], ["N", 0.9998, 0.3308, 0.0141], ["Ga", 0.1653, 0.667, 0.0524], ["Ga", 0.331, 0.9975, 0.052], ["Ga", 0.1682, 0.1664, 0.052], ["Ga", 0.334, 0.5003, 0.053], ["Ga", 0.5011, 0.8327, 0.0531], ["Ga", 0.5006, 0.3342, 0.0517], ["Ga", 0.6655, 0.6658, 0.0524], ["Ga", 0.8334, 0.0002, 0.0527], ["Ga", 0.6673, 0.1675, 0.053], ["Ga", 0.8328, 0.4989, 0.0528], ["Ga", 0.9998, 0.8334, 0.052], ["Ga", 0.9997, 0.3334, 0.0531], ["N", 0.0, 0.5, 0.0657], ["N", 0.1667, 0.8333, 0.0657], ["N", 0.0, 0.0, 0.0657], ["N", 0.1667, 0.3333, 0.0657], ["N", 0.3333, 0.6667, 0.0657], ["N", 0.3333, 0.1667, 0.0657], ["N", 0.5, 0.5, 0.0657], ["N", 0.6667, 0.8333, 0.0657], ["N", 0.5, 0.0, 0.0657], ["N", 0.6667, 0.3333, 0.0657], ["N", 0.8333, 0.6667, 0.0657], ["N", 0.8333, 0.1667, 0.0657], ["Ga", 0.0, 0.5, 0.1054], ["Ga", 0.1667, 0.8333, 0.1054], ["Ga", 0.0, 0.0, 0.1054], ["Ga", 0.1667, 0.3333, 0.1054], ["Ga", 0.3333, 0.6667, 0.1054], ["Ga", 0.3333, 0.1667, 0.1054], ["Ga", 0.5, 0.5, 0.1054], ["Ga", 0.6667, 0.8333, 0.1054], ["Ga", 0.5, 0.0, 0.1054], ["Ga", 0.6667, 0.3333, 0.1054], ["Ga", 0.8333, 0.6667, 0.1054], ["Ga", 0.8333, 0.1667, 0.1054], ["N", 0.1667, 0.6667, 0.1183], ["N", 0.3333, 1.0, 0.1183], ["N", 0.1667, 0.1667, 0.1183], ["N", 0.3333, 0.5, 0.1183], ["N", 0.5, 0.8333, 0.1183], ["N", 0.5, 0.3333, 0.1183], ["N", 0.6667, 0.6667, 0.1183], ["N", 0.8333, 1.0, 0.1183], ["N", 0.6667, 0.1667, 0.1183], ["N", 0.8333, 0.5, 0.1183], ["N", 0.0, 0.8333, 0.1183], ["N", 1.0, 0.3333, 0.1183], ["Ga", 0.1667, 0.6667, 0.158], ["Ga", 0.3333, 1.0, 0.158], ["Ga", 0.1667, 0.1667, 0.158], ["Ga", 0.3333, 0.5, 0.158], ["Ga", 0.5, 0.8333, 0.158], ["Ga", 0.5, 0.3333, 0.158], ["Ga", 0.6667, 0.6667, 0.158], ["Ga", 0.8333, 1.0, 0.158], ["Ga", 0.6667, 0.1667, 0.158], ["Ga", 0.8333, 0.5, 0.158], ["Ga", 0.0, 0.8333, 0.158], ["Ga", 1.0, 0.3333, 0.158], ["N", 0.0, 0.5, 0.171], ["N", 0.1667, 0.8333, 0.171], ["N", 0.0, 0.0, 0.171], ["N", 0.1667, 0.3333, 0.171], ["N", 0.3333, 0.6667, 0.171], ["N", 0.3333, 0.1667, 0.171], ["N", 0.5, 0.5, 0.171], ["N", 0.6667, 0.8333, 0.171], ["N", 0.5, 0.0, 0.171], ["N", 0.6667, 0.3333, 0.171], ["N", 0.8333, 0.6667, 0.171], ["N", 0.8333, 0.1667, 0.171], ["Ga", 0.0, 0.5, 0.2107], ["Ga", 0.1667, 0.8333, 0.2107], ["Ga", 0.0, 0.0, 0.2107], ["Ga", 0.1667, 0.3333, 0.2107], ["Ga", 0.3333, 0.6667, 0.2107], ["Ga", 0.3333, 0.1667, 0.2107], ["Ga", 0.5, 0.5, 0.2107], ["Ga", 0.6667, 0.8333, 0.2107], ["Ga", 0.5, 0.0, 0.2107], ["Ga", 0.6667, 0.3333, 0.2107], ["Ga", 0.8333, 0.6667, 0.2107], ["Ga", 0.8333, 0.1667, 0.2107], ["N", 0.1667, 0.6667, 0.2237], ["N", 0.3333, 1.0, 0.2237], ["N", 0.1667, 0.1667, 0.2237], ["N", 0.3333, 0.5, 0.2237], ["N", 0.5, 0.8333, 0.2237], ["N", 0.5, 0.3333, 0.2237], ["N", 0.6667, 0.6667, 0.2237], ["N", 0.8333, 1.0, 0.2237], ["N", 0.6667, 0.1667, 0.2237], ["N", 0.8333, 0.5, 0.2237], ["N", 0.0, 0.8333, 0.2237], ["N", 1.0, 0.3333, 0.2237], ["H", 0.3333, 1.0, 0.2444], ["H", 0.1667, 0.1667, 0.2444], ["H", 0.3333, 0.5, 0.2444], ["H", 0.5, 0.8333, 0.2444], ["H", 0.6667, 0.6667, 0.2444], ["H", 0.6667, 0.1667, 0.2444], ["H", 0.8333, 0.5, 0.2444], ["H", 0.0, 0.8333, 0.2444], ["H", 1.0, 0.3333, 0.2444], ["Ge", 0.1483, 0.2675, 0.7508], ["O", 0.9836, 0.682, 0.6936], ["O", 0.3602, 0.1304, 0.7504], ["Ge", 0.8394, 0.9132, 0.9404], ["O", 0.5266, 0.2497, 0.7034], ["O", 0.8195, 0.1307, 0.6033], ["O", 0.7405, 0.4626, 0.6791], ["O", 0.7342, 0.318, 0.6061], ["O", 0.2846, 0.7728, 0.8335], ["Si", 0.5738, 0.3875, 0.6844], ["O", 0.0419, 0.2185, 0.9105], ["O", 0.2024, 0.6834, 0.7837], ["Si", 0.8714, 0.5206, 0.7004], ["Ge", 0.6314, 0.7445, 0.7669], ["Si", 0.1893, 0.3667, 0.814], ["Ge", 0.5537, 0.9745, 0.7558], ["O", 0.8345, 0.2927, 0.8164], ["O", 0.0444, 0.5355, 0.6051], ["O", 0.5237, 0.0831, 0.9202], ["Ge", 0.4157, 0.8492, 0.858], ["Ge", 0.8936, 0.0449, 0.6842], ["O", 0.8281, 0.2809, 0.9139], ["Si", 0.8209, 0.8913, 0.6276], ["O", 0.3537, 0.7817, 0.8905], ["O", 0.8483, 0.4138, 0.8617], ["O", 0.5519, 0.5498, 0.8637], ["O", 0.0451, 0.2149, 0.6866], ["O", 0.5824, 0.744, 0.8], ["O", 0.4353, 0.2245, 0.6023], ["O", 0.8647, 0.6616, 0.8746], ["O", 0.8228, 0.4654, 0.785], ["O", 0.4549, 0.9548, 0.7859], ["O", 0.3903, 0.667, 0.6044], ["Ge", 0.8472, 0.4556, 0.825], ["O", 0.5066, 0.2839, 0.8918], ["O", 0.9681, 0.9521, 0.6095], ["O", 0.1658, 0.4972, 0.817], ["O", 0.285, 0.5329, 0.9166], ["O", 0.8358, 0.1329, 0.8671], ["Ge", 0.9518, 0.277, 0.7071], ["O", 0.7834, 0.0242, 0.8153], ["O", 0.2782, 0.2483, 0.9313], ["O", 0.4012, 0.0584, 0.6496], ["O", 0.5302, 0.9998, 0.9667], ["O", 0.1896, 0.5471, 0.6478], ["O", 0.4845, 0.3438, 0.6566], ["O", 0.8401, 0.0011, 0.6505], ["Ge", 0.6812, 0.8545, 0.8273], ["O", 0.6585, 0.1156, 0.644], ["Si", 0.2583, 0.6106, 0.8911], ["Ge", 0.88, 0.183, 0.8332], ["O", 0.8147, 0.5121, 0.7307], ["Ge", 0.4536, 0.1024, 0.8901], ["O", 0.0987, 0.788, 0.9607], ["O", 0.4639, 0.5084, 0.9614], ["O", 0.0137, 0.612, 0.8243], ["O", 0.7576, 0.6915, 0.7626], ["O", 0.0481, 0.8725, 0.6532], ["Si", 0.4965, 0.9977, 0.6367], ["O", 0.6837, 0.8316, 0.6067], ["O", 0.7122, 0.8354, 0.9641], ["O", 0.7828, 0.9857, 0.9153], ["Si", 0.5184, 0.1213, 0.9517], ["Si", 0.0765, 0.4384, 0.625], ["O", 0.7686, 0.7343, 0.64], ["O", 0.3925, 0.865, 0.7383], ["Ge", 0.0245, 0.8522, 0.6881], ["O", 0.1715, 0.8984, 0.605], ["O", 0.6693, 0.9088, 0.7533], ["O", 0.5604, 0.8325, 0.8516], ["Ge", 0.759, 0.5323, 0.7625], ["Si", 0.167, 0.6423, 0.8158], ["Ge", 0.9387, 0.6952, 0.9433], ["Ge", 0.3586, 0.6743, 0.6388], ["O", 0.3138, 0.6602, 0.9656], ["O", 0.2059, 0.3326, 0.7825], ["O", 0.9654, 0.4713, 0.9637], ["O", 0.0997, 0.5718, 0.8856], ["O", 0.0058, 0.0483, 0.9593], ["O", 0.7982, 0.617, 0.9654], ["O", 0.5449, 0.4979, 0.7015], ["Ge", 0.2921, 0.8434, 0.7685], ["O", 0.6664, 0.2806, 0.9602], ["O", 0.798, 0.1065, 0.7031], ["O", 0.943, 0.4236, 0.6981], ["O", 0.1536, 0.8749, 0.7614], ["O", 0.4848, 0.614, 0.7494], ["O", 0.2958, 0.3418, 0.7292], ["Ge", 0.3894, 0.1969, 0.6359], ["O", 0.9286, 0.3274, 0.64], ["O", 0.5677, 0.5199, 0.6035], ["O", 0.907, 0.56, 0.9201], ["O", 0.4811, 0.974, 0.6047], ["Ge", 0.3271, 0.529, 0.9503], ["O", 0.0567, 0.234, 0.8281], ["Ge", 0.1122, 0.21, 0.9413], ["O", 0.8571, 0.1824, 0.9635], ["Ge", 0.1884, 0.0146, 0.7402], ["O", 0.4318, 0.8445, 0.6514], ["O", 0.7822, 0.7872, 0.8393], ["O", 0.1697, 0.3579, 0.9631], ["Ge", 0.5972, 0.6491, 0.6256], ["O", 0.7142, 0.5019, 0.8274], ["O", 0.1446, 0.3601, 0.6081], ["Ge", 0.5272, 0.2251, 0.738], ["Si", 0.7827, 0.2247, 0.6235], ["O", 0.206, 0.1259, 0.6343], ["O", 0.2737, 0.0567, 0.8921], ["O", 0.0838, 0.0869, 0.748], ["Ge", 0.4679, 0.4687, 0.7332], ["O", 0.3401, 0.4113, 0.8273], ["O", 0.3961, 0.1451, 0.9632], ["O", 0.0248, 0.31, 0.7396], ["O", 0.8993, 0.8997, 0.6972], ["Ge", 0.8662, 0.1539, 0.9015], ["Ge", 0.726, 0.6193, 0.8524], ["Ge", 0.9288, 0.5495, 0.885], ["O", 0.9098, 0.8202, 0.9255], ["Ge", 0.3289, 0.2354, 0.8985], ["O", 0.6322, 0.1541, 0.746], ["Ge", 0.8405, 0.3184, 0.9489], ["Si", 0.3857, 0.4687, 0.8582], ["O", 0.4813, 0.6274, 0.6511], ["Si", 0.1117, 0.9625, 0.6262], ["O", 0.566, 0.3971, 0.7529], ["O", 0.1758, 0.9671, 0.7059], ["O", 0.4827, 0.0302, 0.8614], ["O", 0.2914, 0.3315, 0.8765], ["O", 0.3199, 0.5677, 0.8651]]}, "definitions": "The barrier for holes is the channel's valence edge less the insulator's, and that for electrons is the insulator's conduction edge less the channel's. By our own rule, the glass's valence edge passes over one filled level for every 20 anions, which in oxides usually puts it 0.2 to 0.7 eV under the highest, and with nitrogen can put it further. Its conduction edge passes over up to as many empty levels that are spread over fewer than ten atoms.", "notes_on_the_results": {"known_limit": "Against 12 measured cases on GaN and SiC, ten of this method's conduction edges were within about 0.8 eV, as often high as low. MgO's was about 3 eV too low, and that of an oxide of Al and Ti 1.5 eV too high. So a change in the barrier for electrons between insulators was no better than predicting none. "}, "run_times": ["r²SCAN and HSE06 on the channel's crystal (4 atoms): 11 s on 16 vCPUs (Intel Xeon).", "melt, quench and vibrations of the glass with PET-MAD, 6 runs (111 atoms): 1,515 to 1,641 s each on 4 vCPUs (AMD EPYC).", "r²SCAN relaxation of the glass in the DFT code, 6 runs (111 atoms): 100 to 684 s each on 16 vCPUs (AMD EPYC).", "levels of the glass in the DFT code, once with HSE06 and twice with dielectric-dependent PBE0, 6 runs (111 atoms): 326 to 715 s each on 16 vCPUs (AMD EPYC, Intel Xeon).", "melt and quench of the insulator on the channel with PET-MAD, 10 runs (297 atoms): 781 to 1,289 s each on 16 vCPUs (AMD EPYC, Intel Xeon).", "r²SCAN relaxation of the stack in the DFT code, 10 runs (387 atoms): 376 to 726 s each on 16 vCPUs (AMD EPYC)."]}